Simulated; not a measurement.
{"molecule": "LuF3", "what": "The cross section and rate for the ionisation of lutetium trifluoride by electrons, with its polarisability, in the gas", "formula": "F3Lu", "about": "Each species is calculated as one molecule in vacuum, in its lowest form found. Molecules are chosen to fill series, and some have never been made.", "series": ["The ions of MF3, in the gas", "The ions of LuX3, in the gas", "The ions of LuFₙ, in the gas"], "method": {"structure": "The lowest form found of the neutral, a singlet, from starts that the learned potential OrbMol-v2 proposed. It was relaxed in ωB97X-D3(BJ), in PySCF.", "cross_section": "The binary-encounter-Bethe (BEB) model of Kim and Rudd (Phys. Rev. A 50, 3954), a formula with no fitted constant, on the binding and kinetic energies of Hartree–Fock orbitals from PySCF 2.15.1. Those are in def2-TZVP. The level with the largest share (98%) of the orbital that ωB97X-D3(BJ)'s ion lacks is moved to ωB97M-V's vertical ionisation energy, as is any that lies above that, and the others keep Hartree–Fock's energies, which are often too deep. The rates depend strongly on those levels, so they're rougher than the peak. It's the total over all the ions that a collision gives, but leaves out excitation followed by autoionisation. Orbitals of like energies are listed together. Atoms beyond Ne have that basis uncontracted, and SBKJC core potentials, after Huo and Kim (Chem. Phys. Lett. 319, 576). Ionisation from those cores is left out. Lu has def2's core potential.", "on_G₀W₀'s_levels": "The same sum, on ωB97X-D3(BJ)'s orbitals in that basis, with their binding energies from PySCF's G₀W₀ (density-fitted, by analytic continuation), and with no level moved. Each estimates a band of the photoelectron spectrum, without spin–orbit coupling, though beyond about 20 eV a real band often breaks up into satellites. Levels that DFT puts deeper than 40 eV only keep DFT's energies, and are marked so. A level's make-up is Löwdin's, in the free atoms' orbitals.", "dipole_and_polarisability": "ωB97M-V without its VV10 term, in PySCF, with all electrons in x2c-TZVPPall and diffuse functions. The polarisability is the electronic part alone, from the dipole in small static fields."}, "checks_against_measurements": ["On 1 measured peak cross section of a transition metal's compound, BEB on Hartree–Fock's levels is off by 0.30 Å² (2.0%), but that is too few to judge. BEB on G₀W₀'s levels is off by 9.7%.", "The rates, and the cross sections away from the peak, aren't checked.", "On 23 measured first photoelectron bands of transition metals' compounds (mostly closed shells), G₀W₀ is off by a mean of 0.25 eV (2.6%) and at most 0.7 eV, which passes the limit of 5% that was set beforehand. Their deeper levels aren't checked.", "On 16 measured polarisabilities (of hydrides, halides, three metallocenes and OsO4), ωB97M-V is off by a mean of 0.31 Å³ (3.6%), which passes the limit of 6% that was set beforehand, as do its trends. It had no case like this one, so this counts as unchecked."], "doubts": ["Some of these results are doubtful; see the notes after them."], "vertical_ionisation_energy_eV": {"ωB97M-V": 13.57, "PBE0-D3(BJ)": 12.99, "r²SCAN-D4": 12.34, "B2GP-PLYP-D3(BJ)": 13.67, "CCSD(T)": 14.06}, "Hartree–Fock_orbitals_[binding_eV,kinetic_eV,electrons]": [[15.8, 90.9, 4], [16.0, 86.7, 4, "moved to the ionisation energy"], [16.3, 81.2, 4], [16.9, 82.4, 4], [17.1, 95.8, 2], [24.7, 846.9, 14], [37.6, 112.7, 4], [39.9, 100.1, 2], [41.0, 106.3, 2], [42.8, 94.1, 4], [75.1, 103.3, 2], [181.4, 688.6, 10], [368.9, 289.8, 6], [554.2, 230.5, 2], [713.7, 1013.4, 6]], "BEB_cross_section_Å²": {"15 eV": 0.0948, "20 eV": 0.979, "30 eV": 2.84, "50 eV": 4.94, "70 eV": 5.97, "100 eV": 6.55, "200 eV": 6.3, "500 eV": 4.5, "1000 eV": 3.05}, "its_peak": {"eV": 126, "Å²": 6.64}, "BEB_rate_coefficient_for_Maxwellian_electrons_m³_per_s": {"kT = 2 eV": {"value": 2.1e-17, "with_the_methods'_highest_and_lowest_ionisation_energies": [1.7e-17, 3.5e-17]}, "kT = 3 eV": {"value": 3.2e-16, "with_the_methods'_highest_and_lowest_ionisation_energies": [2.9e-16, 4.4e-16]}, "kT = 5 eV": {"value": 3.5e-15, "with_the_methods'_highest_and_lowest_ionisation_energies": [3.3e-15, 4.2e-15]}, "kT = 10 eV": {"value": 2.7e-14, "with_the_methods'_highest_and_lowest_ionisation_energies": [2.6e-14, 3e-14]}}, "on_G₀W₀'s_levels": {"G₀W₀_levels_[binding_eV,kinetic_eV,electrons,make-up]": [[13.9, 111.6, 2, "97% F 2p"], [14.0, 98.3, 6, "96% F 2p"], [14.4, 90.5, 4, "89% F 2p"], [14.9, 85.9, 4, "87% F 2p"], [15.0, 139.6, 2, "87% F 2p"], [17.3, 832.5, 14, "98% Lu 4f"], [33.9, 116.7, 4, "69% F 2s, 26% Lu 5p"], [35.4, 107.3, 2, "89% F 2s"], [38.2, 96.7, 6, "81% Lu 5p"], [67.8, 107.1, 2, "99% Lu 5s", "DFT's"], [157.4, 696.5, 10, "100% Lu 4d", "DFT's"], [334.1, 287.2, 6, "100% Lu 4p", "DFT's"], [514.0, 231.0, 2, "100% Lu 4s", "DFT's"], [672.3, 1012.9, 6, "100% F 1s", "DFT's"]], "BEB_cross_section_Å²": {"15 eV": 0.147, "20 eV": 1.42, "30 eV": 3.47, "50 eV": 5.78, "70 eV": 6.88, "100 eV": 7.51, "200 eV": 7.26, "500 eV": 5.27, "1000 eV": 3.62}, "its_peak": {"eV": 126, "Å²": 7.62}, "BEB_rate_coefficient_for_Maxwellian_electrons_m³_per_s": {"kT = 2 eV": 3.3e-17, "kT = 3 eV": 4.8e-16, "kT = 5 eV": 4.8e-15, "kT = 10 eV": 3.4e-14}, "agreement": "Its first level, at 13.90 eV, is 2% above ωB97M-V's vertical ionisation energy without its spin–orbit shift. Its peak is 15% above that on Hartree–Fock's levels, and its rate at kT = 3 eV is 48% above theirs."}, "in_ωB97M-V": {"dipole_moment_D": 0.32, "mean_polarisability_Å³": 4.38}, "atoms_in_ωB97X-D3(BJ)_Å": "Lu 0.000 0.000 0.000; F 0.380 1.181 -1.530; F 1.375 -0.305 1.376; F -1.791 -0.791 0.208", "notes_on_the_results": {"doubts": ["ωB97M-V is 0.49 eV from CCSD(T) for the vertical ionisation energy, so the main value is unsure."]}, "run_times": ["ωB97X-D3(BJ) relaxations of a neutral species, with its vibrations, and its single points in four functionals and with spin–orbit coupling, and its ions at that structure, its Hartree–Fock orbitals and its dipole in small fields, in PySCF (4 atoms): 581 s on 4 vCPUs (AMD EPYC).", "ωB97X-D3(BJ) single points of a neutral and its cation, with the neutral's Hartree–Fock orbitals and G0W0 levels, in PySCF (4 atoms): 66 s on 4 vCPUs (AMD EPYC)."]}